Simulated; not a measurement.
{"what": "The passage of one Ga atom through monolayer 1T-TiS₂ with no defect.", "series": ["Metals through monolayer 1T-TiS₂ with no defect (the metal changes)", "Ga through openings in monolayer 1T-TiS₂ (the opening changes)", "Ga through sheets with no defect (the sheet changes)"], "method": "Plane-wave PAW DFT in our DFT code, with a smooth cutoff about 360 eV, Gaussian smearing of 0.05 eV, a dipole correction and a search for lower electronic states at each minimum and top. Structures, and every value that names no other method, are from r²SCAN+rVV10 on a shifted 2×2 k-mesh, at its own lattice constant. The values of HSE06+rVV10, rev-vdW-DF2, RPBE are single points at those structures, and not their own minima or saddles. HSE06's rVV10 has our DFT code's own fitted damping. RPBE has no dispersion. Each value under energies includes the change that r²SCAN+rVV10 gave on a shifted 4×4 k-mesh. The periodic cell is neutral, with one guest, and the sheet free-standing, with no substrate, metal film or field. Energies are static, with no zero-point or thermal terms, and with collinear spin and no spin–orbit coupling.", "search": "The learned potential PET-MAD-S 1.6 proposed the structures: it dropped the atom on up to ten spots of each face (or of one, where they're alike) and put it at 16 random places in the sheet, all within 2.3 Å of the cell's middle, and relaxed 13 ways through, of which 1 had its minima relaxed in DFT. The minima and tops given here were then relaxed in r²SCAN+rVV10, with every atom free and the cell fixed, the tops by a climbing elastic band. The atom was also dropped on any of the usual sites that those lacked in r²SCAN+rVV10 itself. The path is the lowest over all those hops, which may be joined through copies by symmetry. Hops that looked far lower than the highest weren't climbed. No path was tried on which the atom stays behind in place of one of the sheet's, so a lower route may exist. The landings and the path were chosen on the coarser k-mesh. In choosing the deepest minimum, one more within 0.15 eV of the lowest was also compared on the finer one.", "lab_check": "The barriers are unchecked, as we found no measured one for a metal's passage through a known opening. Against related measurements, mostly on supported sheets or bulk crystals, r²SCAN+rVV10 missed two of our marks. Taking a top under the free atom's energy plus 0.3 eV as passable, it gave 4 of 5 reported outcomes (3 of them inferred with DFT's help), but not the only one that was blocked, Au at bilayer silica. For K on graphene it gave a binding 46% (0.46 eV) stronger, and a height just over 7% lower, than those on graphite, against marks of 25% and 7%. It met our marks on 6 bond lengths in graphene's holes (1.2% off on average; 4 are EXAFS fits of N-doped carbon powders) and on adatoms' sites and magnetism (5 of 6 right, but not Co's site).", "known_errors": "The search can miss a lower path or minimum. A second one, with other random starts and twice the effort, moved 5 of 58 random cases' barriers by over 0.1 eV: one down by 0.4 eV (53%), and four up by 8 to 14%. Another learned potential led DFT to a barrier over 0.1 eV lower in 2 of 27 (by 4 to 5%), and to such a deeper minimum in 1 of 28 (by 7% of its binding). Cells about twice as large moved 10 barriers by 0.05 eV on average (1.5% of their mean, but 45% of the smallest), and their binding energies by up to 7%, though the cases that depend most on the k-mesh weren't among them. In 4 cases VASP, on the same structures, differed by up to 0.02 eV in the barrier (at most 8%) and up to 0.13 eV in the binding energy (29% of that one).", "definitions": "A minimum counts if the guest has pulled none of the sheet's atoms from its place, or else only where no other was found. A landing is the lowest such one that an atom dropped from that side relaxed into, which can lie within the sheet, or at which the proposed paths stopped at over 1.9 Å from the middle on that side, if the way from there has the same top. A barrier is the path's top over that landing, so it leaves out the energy to get away again afterwards. The binding energy is the free atom's and the empty sheet's, less that of the deepest minimum that counts, which needn't lie on the path. A height is over the sheet's middle plane, as that lies about the atom. The solid metal is α-Ga.", "empty_sheet": {"cell": "Ti16S32", "unstrained_lattice_constant_A": 3.411, "faces_are_alike": true, "widest_straight_channel_radius_to_the_nuclei_A": 1.14, "cell_moment_muB": {"r²SCAN+rVV10": 0.0, "HSE06+rVV10": 0.0, "rev-vdW-DF2": 0.0, "RPBE": 0.0}, "work_function_of_the_upper_face_eV": 5.98}, "free_atom_moment_muB": {"r²SCAN+rVV10": 1.0, "HSE06+rVV10": 1.0, "rev-vdW-DF2": 1.0, "RPBE": 1.0}, "energies": {"barrier_from_above_eV": {"r²SCAN+rVV10": 3.23, "HSE06+rVV10": 3.2, "rev-vdW-DF2": 3.25, "RPBE": 3.22}, "binding_energy_eV": {"r²SCAN+rVV10": 2.99, "HSE06+rVV10": 2.81, "rev-vdW-DF2": 2.95, "RPBE": 2.47}, "top_over_the_free_atom_eV": {"r²SCAN+rVV10": 0.24, "HSE06+rVV10": 0.39, "rev-vdW-DF2": 0.3, "RPBE": 0.75}, "deepest_minimum_over_the_solid_metal_eV": {"r²SCAN+rVV10": 0.05}, "top_over_the_solid_metal_eV": {"r²SCAN+rVV10": 3.27}}, "agreement": {"barrier_from_above": "The 4 functionals span 0.05 eV (2% of r²SCAN+rVV10's value), and agree on the sign.", "binding_energy": "The 4 functionals span 0.52 eV (17% of r²SCAN+rVV10's value), and agree on the sign.", "top_over_the_free_atom": "The 4 functionals span 0.51 eV (212% of r²SCAN+rVV10's value), and agree on the sign."}, "rates": {"about": "log₁₀ of the passages a second of an atom at the upper landing, by Arrhenius's law with an assumed, and not calculated, attempt frequency of 10¹³ per second. It leaves out getting away on the far side, and the atom's leaving by easier ways.", "at_100_C": {"r²SCAN+rVV10": -30.6, "HSE06+rVV10": -30.2, "rev-vdW-DF2": -30.9, "RPBE": -30.5, "spread_in_decades": 0.7}, "at_400_C": {"r²SCAN+rVV10": -11.2, "HSE06+rVV10": -11.0, "rev-vdW-DF2": -11.3, "RPBE": -11.1, "spread_in_decades": 0.4}}, "landing_from_above": {"height_A": 3.14, "nearest_neighbours_A": {"S": [2.61, 2.62, 2.62]}, "guest_hirshfeld_moment_muB": 0.0, "guest_bader_charge_e": 0.72, "largest_move_of_a_sheet_atom_A": 0.08, "cell_moment_muB": {"r²SCAN+rVV10": 0.0, "HSE06+rVV10": 0.0, "rev-vdW-DF2": 0.0, "RPBE": 0.0}, "work_function_of_the_upper_face_eV": 5.35}, "top_of_the_path": {"height_A": 0.06, "nearest_neighbours_A": {"S": [2.13, 2.33, 2.34], "Ti": [2.39, 2.75, 2.75]}, "guest_hirshfeld_moment_muB": 0.0, "guest_bader_charge_e": 0.99, "sheet_bonds_opened": ["S–Ti from 2.42 to 4.31 Å", "S–Ti from 2.42 to 3.17 Å", "S–Ti from 2.42 to 3.13 Å"], "largest_move_of_a_sheet_atom_A": 1.25, "cell_moment_muB": {"r²SCAN+rVV10": 0.0, "HSE06+rVV10": 1.0, "rev-vdW-DF2": 0.0, "RPBE": 0.0}, "about_the_moments": "On the finer k-mesh r²SCAN+rVV10 gives the cell 0.38 μB, so these moments, and the splitting of any levels, come partly from the coarser one.", "work_function_of_the_upper_face_eV": 5.61, "energy_of_bending_the_sheet_alone_eV": 4.34}, "path": {"about": "From above to below, in r²SCAN+rVV10, without the finer mesh. Energies count from the landing from above, and the images' include the smearing's entropy.", "steps": [{"minimum_eV": 0.0, "height_A": 3.14, "nearest_neighbours_A": {"S": [2.61, 2.62, 2.62]}}, {"hop": "climbed", "top_eV": 3.23, "images_height_A": [3.14, 1.35, 1.4, 3.08, 1.43, 0.06, -1.02, -1.35, -3.14], "images_eV": [0.0, 1.47, 1.61, 0.29, 1.92, 3.25, 1.99, 1.46, 0.0], "images_cell_moment_muB": [0, 0, 0, 0, 0, 0, 0, 0, 0], "its_dips_relaxed": [{"minimum_eV": 0.0, "height_A": 3.28, "nearest_neighbours_A": {"S": [2.65, 2.65, 2.66], "Ti": [3.36]}}]}, {"minimum_eV": 0.0, "height_A": -3.14, "nearest_neighbours_A": {"S": [2.61, 2.62, 2.62]}}]}, "structures": {"about": "Cartesian positions in Å, from r²SCAN+rVV10, of the guest and of 24 of the sheet's atoms about its way.", "cell": [[13.645, 0.0, 0.0], [-6.822, 11.817, 0.0], [0.0, 0.0, 17.0]], "empty": ["Ti -0.84 1.50 0.00", "S 0.86 0.50 1.41", "S -0.86 -0.50 -1.41", "Ti -2.57 4.41 0.00", "S -0.86 3.44 1.41", "S -2.55 2.47 -1.41", "Ti 0.84 -1.50 0.00", "S 2.55 -2.47 1.41", "S 0.86 -3.44 -1.41", "Ti 2.54 1.45 0.00", "S 4.26 0.49 1.41", "S 2.56 -0.49 -1.41", "Ti 0.87 4.46 0.00", "S 2.56 3.45 1.41", "S 0.85 2.45 -1.41", "Ti 4.28 -1.45 0.00", "S 4.27 2.47 -1.41", "Ti -4.28 1.45 0.00", "S -2.56 0.49 1.41", "S -4.26 -0.49 -1.41", "Ti -0.87 -4.46 0.00", "Ti -2.54 -1.45 0.00", "S -0.85 -2.45 1.41", "S -2.56 -3.45 -1.41"], "landing_from_above": ["Ga -0.86 -0.49 3.14", "Ti -0.85 1.50 -0.04", "S 0.85 0.50 1.42", "S -0.85 -0.50 -1.40", "Ti -2.56 4.44 -0.01", "S -0.86 3.44 1.40", "S -2.56 2.46 -1.41", "Ti 0.87 -1.49 -0.04", "S 2.55 -2.46 1.41", "S 0.86 -3.46 -1.41", "Ti 2.60 1.51 -0.02", "S 4.26 0.49 1.42", "S 2.57 -0.49 -1.41", "Ti 0.85 4.45 0.00", "S 2.55 3.45 1.42", "S 0.87 2.46 -1.41", "Ti 4.27 -1.48 -0.01", "S 4.28 2.46 -1.40", "Ti -4.31 1.50 -0.03", "S -2.56 0.49 1.42", "S -4.26 -0.49 -1.41", "Ti -0.86 -4.48 -0.02", "Ti -2.58 -1.49 -0.04", "S -0.86 -2.47 1.42", "S -2.55 -3.46 -1.41"], "top_of_the_path": ["Ga 0.37 0.75 0.08", "Ti -1.44 1.82 -1.05", "S 1.19 0.29 2.00", "S -0.81 -0.48 -1.52", "Ti -2.68 4.51 -0.22", "S -0.98 3.27 0.92", "S -3.15 2.81 -2.02", "Ti 1.14 -1.83 0.59", "S 2.81 -2.70 1.78", "S 0.91 -3.34 -1.17", "Ti 3.00 1.41 0.57", "S 4.59 0.39 1.77", "S 2.54 -0.49 -0.92", "Ti 0.77 4.49 -0.13", "S 2.47 3.52 1.48", "S 0.87 2.41 -1.50", "Ti 4.44 -1.58 0.21", "S 4.21 2.36 -1.18", "Ti -4.40 1.54 -0.22", "S -2.47 0.69 0.92", "S -4.33 -0.53 -1.58", "Ti -0.88 -4.41 0.10", "Ti -2.65 -1.44 -0.14", "S -0.96 -2.42 1.48", "S -2.49 -3.47 -1.44"]}, "run_times": ["relaxation with r²SCAN+rVV10 in our DFT code (3 atoms): 6 s on 8 vCPUs (AMD EPYC).", "starting structures, relaxed by the learned potential PET-MAD-S 1.6 (48 atoms): 31 s on 4 vCPUs (AMD EPYC).", "r²SCAN+rVV10 relaxations in our DFT code, with searches for lower electronic states, 9 runs (48 to 49 atoms): 81 to 337 s each on 16 vCPUs (AMD EPYC, Intel Xeon).", "a search for resting places and paths, by the learned potential PET-MAD-S 1.6 (49 atoms): 729 s on 8 vCPUs (AMD EPYC).", "r²SCAN+rVV10 climbing elastic band in our DFT code, with a search for lower electronic states at its top (49 atoms): 813 s on 16 vCPUs (Intel Xeon).", "single points in our DFT code, with searches for lower electronic states, by r²SCAN+rVV10, rev-vdW-DF2, RPBE, 5 runs (1 to 49 atoms): 283 to 613 s each on 16 vCPUs (AMD EPYC, Intel Xeon 6975P-C).", "HSE06+rVV10 single point in our DFT code, started from r²SCAN+rVV10's, with searches for lower electronic states, 2 runs (49 atoms): 82 to 92 s each on one H100.", "single points in our DFT code, with searches for lower electronic states, by r²SCAN+rVV10 (48 atoms): 86 s on 16 vCPUs (AMD EPYC).", "HSE06+rVV10 single point in our DFT code, started from r²SCAN+rVV10's, with searches for lower electronic states, 2 runs (1 to 48 atoms): 25 to 27 s each on one H200.", "r²SCAN+rVV10 relaxation of the solid metal in our DFT code (4 atoms): 23 s on 8 vCPUs (AMD EPYC)."]}